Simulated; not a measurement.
{"formula": "W2C", "space_group": "P-31m", "property": "dilute substitutional solute", "of": {"solute": "Pt"}, "method": {"name": "r²SCAN supercell, relaxed in a fixed cell and corrected for its strain", "program": "dft", "known_error": "In pure non-magnetic metals, plain r²SCAN missed 22 measured heats of solution by 0.13 eV on average and up to 0.5, 32 changes of volume by 0.6 Å³ and up to 3.8, with transition metals' the worst, and 18 bindings with a vacancy by 0.07 eV and up to 0.2, and all three heats at saturation were 0.3 to 0.7 eV too high; no compound was checked."}, "notes": ["One atom of Pt took the place of one of W or C in a supercell of 72 atoms that repeats every 9.5 Å, and the atoms were relaxed in the fixed cell. Each of three unlike sites was calculated.", "An element's sites are numbered in the order in which the structure lists them.", "The values leave out spin–orbit coupling."], "caution": "Some of these results are doubtful; see the notes after them.", "structure": {"cell": {"a": 5.226, "c": 4.744}, "sites": [["W", "6k", 0.3321, 0, 0.2476], ["C", "1a", 0, 0, 0], ["C", "2d", "1/3", "2/3", 0.5]], "relaxed_in": "r²SCAN", "starting_structure": "a calculated one from the Open Quantum Materials Database"}, "values": {"replaces": "W", "heat_of_solution_from_its_element_eV": 1.3, "chemical_potential_of_the_replaced_atom_for_that_heat_from_its_element_eV": 0.0, "heat_of_solution_at_saturation_eV": 1.82, "change_of_volume_Å3_per_solute_atom": 1.9}, "ground_state": {"method": "r²SCAN", "program": "dft", "energy_above_hull_meV_per_atom": 127, "magnetic_order": "none"}, "notes_on_the_results": {"notes": ["Its heat of solution on W is 1.30 eV, counted from fcc Pt (space group Fm-3m). By these energies the host lies above a mixture of other phases, and so can't grow in equilibrium. The conditions that those would set stand in for its growth, with a chemical potential, counted from the element at 0 K, of 0.00 eV for W. The heat would be 4.00 eV on C1 and 4.62 eV on C2. At saturation the heat on W is 1.82 eV, with chemical potentials, counted from the elements at 0 K, of −0.52 eV for Pt and 0.00 eV for W, in equilibrium with elemental W and solid WPt₂ from the Materials Project. The higher the heat at saturation, the less dissolves. The host lies 127 meV per atom above its competing phases of other formulas, and is taken as level with them for the chemical potentials, which is a convention: setting them by the host and some of those phases could move a heat by many times that much.", "With the Pt on W, relaxing moves the nearest atoms: 3 C by under 0.01 Å on average. The Pt ends 0.41 Å off the site, and as nearest neighbours has 3 C at 2.13 to 2.26 Å. By the cell's stress and the host's bulk modulus, each atom of Pt would swell the crystal by 1.9 Å³, or 15% of a mean atom's volume. The Pt has next to no moment.", "On C1 the Pt would change the volume by +14.1 Å³, ends 1.33 Å off the site, and has 3 W at 2.39 Å. On C2 it would change the volume by +17.8 Å³, ends 0.82 Å off the site, and has 6 W at 2.39 to 2.75 Å and 2 C at 2.83 Å.", "No site between the atoms was calculated. Each cell was relaxed again after the Pt had been pushed 0.3 Å off its place, so that no symmetry could hold it. That lowered the cell's energy by 2.30 eV for the lone Pt on C1 and 1.09 eV for the lone Pt on C2, and the results above are for those forms. A lower form may still have been missed. Zero-point motion and the entropy of vibrations are left out.", "The remaining notes are on the crystal's structure and ground state.", "Another structure of this formula, one from the Materials Project in space group Pbcn, lies 16 meV per atom below the crystal."]}, "run_times": {"this_property": ["Choice of a supercell: 2 s on 16 vCPUs (AMD EPYC).", "r²SCAN single point, 2 runs: 30 s (9 atoms, 1,536 k-points) and 14 min (72 atoms, 192 k-points) on 4 vCPUs.", "r²SCAN single point, 2 runs: 3 s (9 atoms, 1,536 k-points) and 9 s (72 atoms, 192 k-points) on one H100 GPU.", "r²SCAN single point, 9 runs: from 7 s (9 atoms, 1,536 k-points) to 8.0 min (72 atoms, 192 k-points) on 16 vCPUs, summing to 27 min.", "r²SCAN relaxation in a fixed cell, 3 runs (72 atoms, 3×3×3 k-mesh): from 4 s (8 steps) to 6 s (7 steps) on one H100 GPU, summing to 15 s.", "r²SCAN relaxation in a fixed cell, 8 runs (72 atoms, 3×3×3 k-mesh): from 61 s (5 steps) to 4.4 min (11 steps) on 16 vCPUs, summing to 19 min.", "Together these used 13 vCPU-hours and 26 s of an H100.", "Its runs, timed or not, include those on the perfect crystal, but not any shared ones behind its elements' energies and its competing phases."]}}